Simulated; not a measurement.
{"formula": "Ni9GaB8", "space_group": "Cmcm", "property": "plasma frequency and Fermi velocity", "method": {"name": "r²SCAN", "program": "The DFT code and BoltzTraP2 26.3.1", "known_error": "In our tests on 28 metals, its plasma frequencies missed the measured ones by 13% in the median and were mostly too high, most of all in the magnets Fe and FeSn, at 1.7 and 2.6 times the measured."}, "notes": ["BoltzTraP2 interpolated the bands from 785 irreducible k-points. The sums over the Fermi surface are at 300 K, without spin–orbit coupling. The plasma frequency is Drude's, unscreened. All electrons are taken to have one mean free path λ, which isn't calculated. Correlations that make electrons heavier are left out."], "structure": {"cell": {"a": 7.078, "b": 8.061, "c": 10.685}, "sites": [["Ni", "4a", 0, 0, 0], ["Ni", "8f", 0, 0.2907, 0.0813], ["Ni", "8g", 0.2203, 0.8304, 0.25], ["Ni", "16h", 0.1911, 0.4296, 0.6144], ["Ga", "4c", 0, 0.0903, 0.25], ["B", "4c", 0, 0.435, 0.25], ["B", "4c", 0, 0.6491, 0.25], ["B", "8f", 0, 0.2208, 0.6186], ["B", "16h", 0.2124, 0.1701, 0.5512]], "relaxed_in": "r²SCAN", "starting_structure": "a calculated one from the Materials Project"}, "values": {"plasma_frequency_eV": 1.94, "rms_fermi_velocity_1e5_m_per_s": 1.59, "resistivity_times_mean_free_path_1e-16_ohm_m2": 22.6, "lowest_plasma_frequency_eV": 1.83, "highest_plasma_frequency_eV": 2.01, "resistivity_times_mean_free_path_along_best_axis_1e-16_ohm_m2": 21.5, "resistivity_times_mean_free_path_along_worst_axis_1e-16_ohm_m2": 24.2}, "ground_state": {"method": "r²SCAN", "program": "dft", "energy_above_hull_meV_per_atom": 26, "magnetic_order": "none"}, "notes_on_the_results": {"notes": ["The plasma frequency is 2.01 eV along b, 1.96 along c and 1.83 along a, with a root mean square of 1.94. On their own k-mesh, these sums have 0.48 states per eV and atom at the Fermi level.", "The resistivity times λ is 21.5 × 10⁻¹⁶ Ω m² along b, 22.2 along c and 24.2 along a, with a harmonic mean of 22.6."]}, "run_times": {"this_property": ["r²SCAN single point with band energies, 8 runs (36 atoms, 144 k-points): from 30 s (bands at 60 k-points) to 2.4 min (bands at 393 k-points) on 16 vCPUs (AMD EPYC), summing to 12 min.", "BoltzTraP2, band interpolation and Boltzmann transport, 4 runs (36 atoms, 10 bands): from 4 s (60 irreducible k-points) to 8 s (785 irreducible k-points) on 4 vCPUs (AMD EPYC), summing to 21 s.", "Together these used 3.2 vCPU-hours."]}}